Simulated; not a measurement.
{"fragment": "TaF", "formula": "TaF", "covered_by": "SiCl*, 4 in the cell, or 2.6 a nm²", "face": "TaSi₂(10-12)", "about": "Part of a network of reactions for the thermal atomic layer deposition of TaSi2 on itself. The slab was cut from the crystal at rev-vdW-DF2's lattice (a = 4.800, c = 6.586 Å), and is 7.6 Å thick, with its lowest 52% of atoms held and Si outermost. In rev-vdW-DF2 it had the lowest surface energy of 24 endings of 6 low-index faces that aren't polar, each in its smallest cell, at chemical potentials midway between those of the film's equilibria with its two neighbouring solids. In rev-vdW-DF2's tests of this slab with Cl, CO and an adatom, a finer k-mesh than the energies' moved an energy of adsorption by up to 0.009 eV (0.6%), a wider cell (where the site was the same) by 0.01 eV (0.7%), and more held layers by 0.06 eV (3.8%), where the percentages are of those energies' mean size.", "method": "Plane-wave PAW DFT in our DFT code. rev-vdW-DF2 made the structures and vibrations, from starts that learned potentials proposed, and r²SCAN+rVV10, optB88-vdW and RPBE are single points on those structures. optB88-vdW is close kin to rev-vdW-DF2, so their agreement shows little. RPBE has no dispersion, so it binds large fragments too weakly, to the slab and to each other. A star marks what is adsorbed. Energies are electronic, with no zero-point energy unless they say so. PET-MAD ran with D3 dispersion. The slab is Ta27Si60, with its lowest 45 atoms held, in a cell of 1.53 nm² by 25 Å, with a dipole correction. Its k-mesh is 2×2 shifted for structures and 3×3 shifted for energies, which are extrapolated from a Gaussian smearing of 0.2 eV. Each energy had a search for lower electronic states. rev-vdW-DF2's also tested for a magnet, and the other methods have spin only where it found one. In a bond or a structure the slab's atoms are marked (s) and the layer's (l), and z is from the slab's highest atom under the layer alone. Atoms count as bonded within 1.22 times the sum of their covalent radii plus 0.1 Å, and hollows of different stacking aren't told apart. Wavenumbers are with the slab held still, so by the reduced mass the stretch of a bond to one of its atoms is too low, by up to about half where that atom is much the lighter. The layer is held still too, so the stretch of a heavy atom's bond to one of its light atoms can be several times too low. The layer's copies are spectators, and whatever the equation names is added to them. Every structure has that same count, which stay whole on the slab but are arranged anew, and its energy is taken against the layer alone, as its own search arranged it, which needn't be the lowest way. What is added can squeeze the spectators into the rest of a small cell, which can cost more than on a wide face at this coverage. Only a metal atom that is added, bare or in a complex, may bond to spectators, and not if one of its ligands is their like. Any other bond to one counts as another species, and so as another step. Whether such a layer would form, or last at a process's temperature, isn't tested here.", "the_layer_alone_in_rev-vdW-DF2": {"copies_by_their_bonds": {"Si to 2 Si and 2 Ta": 4}}, "known_errors": ["Against 9 binding energies of H, O and small molecules on Ru, Rh and Ir, derived from measurements, the mean absolute error was 0.33 eV (29% of the mean size) in rev-vdW-DF2, 0.49 (43%) in r²SCAN+rVV10, 0.33 (29%) in optB88-vdW and 0.29 (25%) in RPBE. In rev-vdW-DF2, all of them were too strong. RPBE's error is mostly that of NH₃ and two alkanes, which it binds too weakly or not at all. In rev-vdW-DF2, 7 differences between them of over 0.2 eV (0.61 on average) were 25% off, and 100% had the right sign. So rev-vdW-DF2 missed our pass mark (0.2 eV and 25%, with differences under 50% off and 85% right in sign). Trends between faces are barely tested. No measured case had a halogen, a precursor or a large ligand, or was on Mo or a compound.", "In all 26 whole reactions that were checked against tabulated enthalpies (of metal halides, carbonyls and RuO₄), all four methods put the way from the gaseous precursor to the film too far uphill, by a mean 1.6 to 1.9 eV a molecule (47% to 57% of the mean size). Their spread doesn't show this error, and how it's shared among the steps is unknown.", "That check is of clean faces. Among spectators only two values were checked, water's binding among O on Ru and CO's barrier to burning among O on Rh (with 0.44 of a layer, against the measured 0.5), and the mean absolute error was 0.18 eV (20% of the mean size) in rev-vdW-DF2, 0.33 (37%) in r²SCAN+rVV10, 0.18 (21%) in optB88-vdW and 0.27 (30%) in RPBE. These are too few for a pass.", "A lower arrangement may exist. A fragment that is no step's reactant has seldom had such a start.", "Of 161 random states and tops on covered faces, a search twice as long from another seed found one lower by over 0.1 eV for 29 (18%), by 1.12 eV at most, and only a higher one for 25. It found one for 1 of the 2 that had none.", "In 14 random cases with no spin in the narrower cells, VASP's r²SCAN+rVV10 gave the saddles' heights over their two ends within 0.008 eV of this program's on average (1.0% of their mean size), and 0.04 eV at worst."], "search": "The learned potential PET-MAD relaxed 62 starts, and then 48 changes to the lowest. Some were set aside, as a spectator broke up (14 starts). Another learned potential relaxed the lowest again. DFT relaxed 4 of the proposed structures.", "reaction": "Ta(solid) + HF(g) → TaF* + 0.5 H2(g)", "its_energy_eV": {"covered": {"rev-vdW-DF2": -2.08, "r²SCAN+rVV10": -2.31, "optB88-vdW": -2.14, "RPBE": -2.04, "range": "0.27 eV, 13% of their mean size (0.23 eV without RPBE)", "signs": "agree"}, "clean": {"rev-vdW-DF2": -1.62, "r²SCAN+rVV10": -1.83, "optB88-vdW": -1.65, "RPBE": -1.65}}, "rise_from_the_clean_face_eV": {"rev-vdW-DF2": -0.46, "r²SCAN+rVV10": -0.48, "optB88-vdW": -0.49, "RPBE": -0.38, "range": "0.11 eV, 24% of their mean size (0.03 eV without RPBE)", "signs": "agree"}, "in_rev-vdW-DF2": {"bonded": "Ta to 5 Si and 2 Ta", "bonded_on_the_clean_face": "Ta to 5 Si and 2 Ta", "bonds_to_the_slab_Å": {"Ta1–Si(s)": [2.54, 2.62, 2.62, 2.71, 2.71], "Ta1–Ta(s)": [3.18, 3.27]}, "own_bonds_Å": {"Ta1–F2": 1.88}, "bader_charge_e": 0.66, "bader_charges_e": {"Ta1": 1.31, "F2": -0.65}, "work_function_eV": {"the_layer_alone": 5.17, "with_it": 5.35}, "wavenumbers_cm-1": "72 83 117 138 156 632", "to_the_nearest_spectators_Å": ["Ta1–Si(l) 4.27", "Ta1–Si(l) 4.44", "Ta1–Cl(l) 5.38"], "structure_Å": "Ta1 0.00 0.00 0.90; F2 0.26 -0.09 2.77; Si(s) -0.27 0.13 -1.70; Ta(s) 0.54 2.62 -0.81; Ta(s) -2.65 -0.85 -0.81; Si(s) 1.62 -1.39 -0.63; Si(s) 2.36 0.96 -0.02; Si(s) -0.76 -2.44 0.00; Si(s) -1.83 1.57 0.08; Si(l) 2.57 -3.37 0.37; Si(l) -4.43 0.21 0.85; Cl(l) 5.16 -0.10 2.41"}, "run_times": ["a search for a fragment's layers with the learned potential PET-MAD (129 atoms): 4,605 s on 16 vCPUs (AMD EPYC).", "anneals by molecular dynamics, and relaxations with a learned potential, and not DFT (95 atoms): 38 s on one shared H100.", "relaxations with a learned potential, and not DFT, 2 runs (95 to 97 atoms): 1 to 3 s each on one shared H100.", "rev-vdW-DF2 relaxation of a slab in our DFT code, 9 runs (95 to 97 atoms): 89 to 273 s each on 16 vCPUs (AMD EPYC).", "rev-vdW-DF2 single point on a slab in our DFT code, with a search for lower electronic states, 3 runs (95 to 97 atoms): 28 to 599 s each on 16 vCPUs (AMD EPYC, Intel Xeon).", "a search for a fragment's poses with the learned potential PET-MAD (89 atoms): 149 s on 16 vCPUs (AMD EPYC).", "a search for a fragment's poses among spectators with the learned potential PET-MAD (97 atoms): 425 s on 16 vCPUs (AMD EPYC).", "r²SCAN+rVV10 single point on a slab in our DFT code, with a search for lower electronic states, 2 runs (95 to 97 atoms): 244 to 294 s each on 16 vCPUs (AMD EPYC).", "optB88-vdW single point on a slab in our DFT code, with a search for lower electronic states, 2 runs (95 to 97 atoms): 77 to 109 s each on 16 vCPUs (AMD EPYC).", "RPBE single point on a slab in our DFT code, with a search for lower electronic states, 2 runs (95 to 97 atoms): 54 to 90 s each on 16 vCPUs (AMD EPYC, Intel Xeon).", "rev-vdW-DF2 force constants of an adsorbate by finite differences in our DFT code (97 atoms): 356 s on 16 vCPUs (AMD EPYC)."]}